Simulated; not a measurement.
{"formula": "AgRhO3", "space_group": "R-3", "property": "electric field gradients and quadrupole couplings", "method": {"name": "r²SCAN", "program": "dft", "known_error": "In our tests on 74 crystals, none a known magnet or with a U, 83 quadrupole couplings lay typically 10% from the measured ones, but small ones can be far off, and in four salts with nearly degenerate d orbitals Fe's Mössbauer splittings were mostly 1.6 to 3 times too large."}, "notes": ["The gradients are for atoms at rest. Vzz is the tensor's principal value of largest size. A coupling is the size of eQVzz/h, for the isotope's tabulated quadrupole moment Q (Stone, IAEA, INDC(NDS)-0833, 2021).", "The remaining notes are on the crystal's structure and ground state.", "Without a U, r²SCAN can turn an insulating oxide or halide with moments into a metal.", "r²SCAN can give a metal moments that are too large, or that the real one lacks, and can choose the wrong order."], "caution": "Some of these results are doubtful; see the notes after them.", "values": {"sites": {"Ag": {"Vzz_1e21_V_per_m2": 2.1, "asymmetry": 0.59}, "Rh": {"Vzz_1e21_V_per_m2": -4.55, "asymmetry": 0.28}, "O": {"Vzz_1e21_V_per_m2": -6.83, "asymmetry": 0.17, "isotope": "17O", "quadrupole_coupling_size_MHz": 4.23, "highest_NQR_line_MHz": 1.26}}}, "structure": {"cell": {"a": 5.239, "c": 15.408}, "sites": [["Ag", "6c", 0, 0, 0.134], ["Rh", "6c", 0, 0, 0.337], ["O", "18f", 0.0089, 0.3843, 0.9294]], "relaxed_in": "r²SCAN", "starting_structure": "a calculated one from the Open Quantum Materials Database"}, "ground_state": {"method": "r²SCAN", "program": "dft", "energy_above_hull_meV_per_atom": 79, "magnetic_order": "antiferromagnetic"}, "notes_on_the_results": {"notes": ["By Löwdin's projections, O's p orbital along the axis of Vzz holds 1.74 electrons, and the two across it 1.57 each on average. These counts move charge from anions to cations, so they compare only between sites with like neighbours, and to about 0.03 electron. In our tests an imbalance of under 0.2 electron followed the gradient poorly.", "At Ag and Rh, a coarser mesh of k-points may change the gradient by up to a quarter, or by 0.04 × 10²¹ V/m² where it is small.", "The gradients are those of the magnetic state, whose order, uneven filling of the orbitals or slight distortion can give a site a gradient or an asymmetry that the structure's symmetry forbids. Where it makes a site's atoms differ, the largest is given. Vzz runs from −6.83 to −6.08 at O. An NQR line leaves out the hyperfine field of that order, which would split it.", "The remaining notes are on the crystal's structure and ground state.", "In its magnetic order, a distortion strains the crystal by up to 2.2% and shifts atoms by up to 0.05 Å, which is averaged out in the structure that is given.", "The ground state leaves out spin–orbit coupling, which is strong on Rh, and can change or remove the moments, and with them the order and any gap."]}, "run_times": {"this_property": ["r²SCAN single point with electric field gradients, 2 runs (20 atoms, spin-polarised): 36 s (384 k-points) and 79 s (792 k-points) on 16 vCPUs (AMD EPYC).", "r²SCAN single point (20 atoms, 400 k-points, spin-polarised): 52 s on 16 vCPUs (AMD EPYC).", "Together these used 45 vCPU-minutes."]}}